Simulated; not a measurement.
{"formula": "K2SrPa2O7", "space_group": "I4/mmm", "property": "refractive index and optical absorption", "method": {"name": "r²SCAN by independent particles, moved to HSE06's gap, without excitons, local fields, phonons or spin–orbit coupling", "program": "dft", "known_error": "In our tests on 54 crystals with direct gaps over 1.2 eV, it missed the refractive index measured below the gap by 3% on average, while Abbe numbers were about a quarter too high, and absorption near the edge was often only half the measured."}, "notes": ["If p, d or f levels of Pa form a band edge, spin–orbit coupling mixes them, which can brighten a weak or forbidden transition, though not one that parity forbids, and can shrink the spread between polarisations. r²SCAN misplaces the f levels of Pa, so the transitions from or to them are unreliable.", "The onsets share the error of HSE06's gap. In our three tests on gaps that end in an empty f level, HSE06 without spin–orbit coupling lay 0 to 1.1 eV above the measured optical gap.", "The remaining notes are on the crystal's structure and ground state.", "Few compounds of Pa have been made, so a missing competing phase is likelier than usual.", "Where empty 5f levels set the gap, that in r²SCAN can be far narrower than a hybrid functional's, and we haven't tested it against measurement.", "With spin–orbit coupling a gap in r²SCAN is usually too narrow, so it needn't be nearer the real one than the gap without."], "caution": "Some of these results are doubtful; see the notes after them.", "values": {"refractive_index_at_long_wavelengths": 1.83, "electronic_permittivity": 3.35, "refractive_index_at_589_nm": 1.86, "refractive_index_at_589_nm_by_polarisation": {"across c": 1.84, "along c": 1.9}, "birefringence_at_long_wavelengths": 0.056, "birefringence_at_589_nm": 0.058, "abbe_number": 40, "onset_of_direct_absorption_at_1_per_μm_eV": 5.6, "onset_above_band_gap_eV": 0.43, "onset_of_direct_absorption_at_10_per_μm_eV": 6.07, "direct_absorption_at_589_nm_per_μm": 0, "efficiency_of_an_ideal_solar_cell_0.5_μm_thick_by_direct_absorption_percent": 0.0}, "structure": {"cell": {"a": 4.37, "c": 22.368}, "sites": [["K", "4e", 0, 0, 0.1953], ["Sr", "2a", 0, 0, 0], ["Pa", "4e", 0, 0, 0.4026], ["O", "2b", 0, 0, 0.5], ["O", "4e", 0, 0, 0.312], ["O", "8g", 0, 0.5, 0.0836]], "relaxed_in": "r²SCAN", "starting_structure": "a calculated one from the Alexandria database"}, "ground_state": {"method": "r²SCAN", "program": "dft", "energy_above_hull_meV_per_atom": 49, "magnetic_order": "none"}, "notes_on_the_results": {"notes": ["Every transition is moved up by 1.56 eV, which makes the least direct gap 5.18 eV, as in HSE06. That is also its band gap, to within 0.02 eV.", "The transition across r²SCAN's least direct gap, at Γ, is forbidden or nearly so: its Kane energy 2|p|²/m is under 0.01 eV. The first transition at that point whose mean Kane energy is 1 eV or more lies 2.13 eV higher.", "Direct absorption that is under 1 per μm, but can still matter in a thick piece, begins at the least direct gap of 5.18 eV.", "Some polarisation reaches 1 per μm at 5.47 eV, and at 5.73 eV all of them do, a spread of 0.26 eV. By axis, it is first reached at 5.60 eV across c and 5.47 eV along c. In between, the strongest absorption falls back to 0.76 per μm, at 5.59 eV.", "Up to 12 eV, the mean ε₂, smoothed by 0.1 eV, has peaks of 3.4 at 6.9 eV, 4.3 at 8.9 eV and 4.9 at 9.9 eV.", "Spin–orbit coupling, which is left out, narrows the least direct gap by 0.47 eV, and may move the onsets by as much."]}, "run_times": {"this_property": ["HSE06 single point with band energies (12 atoms, 25 k-points, bands at 5 k-points): 51 s on 16 vCPUs (Intel Xeon).", "r²SCAN single point with independent-particle optics (12 atoms, 100 k-points, 50-point k-mesh for the optics, 120 bands, k·p interpolation between the k-points): 52 s on 4 vCPUs (Intel Xeon).", "r²SCAN single point with independent-particle optics (12 atoms, 100 k-points, 1 k-point for the optics, 53 empty bands): 17 s on 4 vCPUs (Intel Xeon).", "Together these used 18 vCPU-minutes."]}}